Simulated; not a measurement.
{"formula": "CdV2(P2O7)2", "space_group": "P-1", "property": "lattice thermal conductivity", "of": {"temperature_K": 300}, "method": {"name": "the phonons' Boltzmann equation with three-phonon, four-phonon and isotope scattering but none by spins, and wave-like tunnelling between branches, on forces from r²SCAN+U", "program": "The DFT code, phono3py 4.13 and FourPhonon 1.3, with our own scripts for the force constants", "known_error": "In our test of r²SCAN near 300 K on 44 crystals that are bonded in three dimensions, it lay typically 13% above single crystals' measured values and 50% above polycrystals', and one in ten was off by a factor of 2. None of those was a metal or a magnet, or held hydrogen."}, "notes": ["The conductivity is a mean over directions, for the perfect lattice as it is at 0 K, whether or not that survives to this temperature.", "The force constants were fitted to the forces in 142 randomly displaced supercells, with Born charges found by perturbation theory with PBEsol+U, on the crystal as relaxed in that, with a U of 2.4 eV on V.", "The forces are those of the ferromagnetic state that was calculated, at 0 K. Heat that the spins carry is left out, and so is their scattering of phonons. That scattering would lower the lattice's part, above all where the spins are disordered. In our test at 300 K, MnF₂, MnO and MnTe, and NiO and Fe₂O₃ with a U, came out at 0.7 to 1.4 times their measured conductivities, but Cr₂O₃ at 3.4 times.", "The strongest bonds set the cubic forces' share, which says little of a loosely held atom.", "The carriers' medians are weighted by the heat that each mode carries, and that of the free path needn't be the product of the other two. These medians follow whichever modes still carry the heat, so more scattering can raise them.", "Branches are counted from the lowest at each wavevector.", "The phonons' mesh has 315 wavevectors, and a listed mode's share of the heat is that of all its equivalent wavevectors together. The modes nearest Γ also stand for the longer waves that the mesh misses, so their shares, and those of the lowest frequencies, depend on the mesh. The four-phonon rates are sampled at random, so the lifetime and share of a mode that is scattered mostly that way can be far off.", "Tunnelling between branches is in the conductivity, and is left out of the shares of the heat and of the medians.", "The heat capacity and the diffusivity too are the vibrations' alone.", "Wavevectors q are in the reciprocal axes of the conventional cell.", "The remaining notes are on the crystal's structure and ground state.", "In our tests on oxides, the gap in r²SCAN with a U missed measured ones by 0.5 eV on average, and was about as often too wide as too narrow.", "r²SCAN+U can choose the wrong magnetic order, or give one to a crystal that really has none."], "caution": "The crystal's structure or ground state is in some doubt; see the notes after the results.", "structure": {"cell": {"a": 4.794, "b": 7.005, "c": 7.794, "alpha": 89.22, "beta": 87.81, "gamma": 73.06}, "sites": [["Cd", "1a", 0, 0, 0], ["V", "1b", 0, 0, 0.5], ["V", "1e", 0.5, 0.5, 0], ["P", "2i", 0.0323, 0.3847, 0.248], ["P", "2i", 0.3864, 0.2088, 0.7211], ["O", "2i", 0.076, 0.2224, 0.3786], ["O", "2i", 0.105, 0.6681, 0.9149], ["O", "2i", 0.1805, 0.0764, 0.7321], ["O", "2i", 0.1991, 0.4284, 0.6691], ["O", "2i", 0.3093, 0.4405, 0.2082], ["O", "2i", 0.3876, 0.8437, 0.4215], ["O", "2i", 0.492, 0.7768, 0.1011]], "relaxed_in": "r²SCAN+U (U = 1 eV on V)", "starting_structure": "a measured one from the Crystallography Open Database"}, "values": {"conductivity_W_per_m_K": 2.1, "conductivity_by_axis_W_per_m_K": {"a": 2.3, "b": 2.2, "c": 1.8}, "principal_conductivities_W_per_m_K": [1.7, 2.2, 2.4], "isotopically_pure_conductivity_W_per_m_K": 2.1, "conductivity_in_100_nm_grains_W_per_m_K": 2.0, "conductivity_by_axis_within_one_100_nm_grain_W_per_m_K": {"a": 2.1, "b": 2.1, "c": 1.7}, "frequency_below_which_heat_is_carried_in_100_nm_grains_cm-1": {"50%": 117, "90%": 387}, "percent_of_heat_by_the_lowest_three_branches_in_100_nm_grains": 35, "lattice_thermal_diffusivity_mm2_per_s": 0.94, "isochoric_heat_capacity_MJ_per_m3_K": 2.24, "heat_carriers": {"median_free_path_nm": 3.5, "median_speed_km_per_s": 2.4, "median_lifetime_ps": 1.5, "percent_of_heat_capacity_that_carries_half_the_heat": 3.9}, "frequency_below_which_heat_is_carried_cm-1": {"50%": 102, "90%": 360}, "percent_of_heat_by_frequency_cm-1": {"0 to 100": 49, "100 to 200": 26, "200 to 300": 10, "300 to 400": 6, "400 to 500": 2, "500 to 600": 3, "over 600": 3}, "percent_of_heat_by_branch": {"1": 8, "2": 21, "3": 10, "4": 8, "5": 4, "6": 3, "7 to 63": 46}, "modes_that_carry_the_most_heat": [{"branch": 2, "at": "q = (1/9, 0, 0)", "equivalent_wavevectors": 2, "frequency_cm-1": 32, "speed_km_per_s": 4.1, "lifetime_ps": 19, "percent_of_heat": 3.6}, {"branch": 2, "at": "q = (0, 1/7, 0)", "equivalent_wavevectors": 2, "frequency_cm-1": 26, "speed_km_per_s": 3.7, "lifetime_ps": 16, "percent_of_heat": 2.1}, {"branch": 1, "at": "q = (0, 1/7, 0)", "equivalent_wavevectors": 2, "frequency_cm-1": 24, "speed_km_per_s": 4.1, "lifetime_ps": 11, "percent_of_heat": 1.9}, {"branch": 4, "at": "q = (0, 1/7, 1/5)", "equivalent_wavevectors": 2, "frequency_cm-1": 67, "speed_km_per_s": 5.2, "lifetime_ps": 5.2, "percent_of_heat": 1.5}, {"branch": 4, "at": "q = (0, 1/7, 0)", "equivalent_wavevectors": 2, "frequency_cm-1": 52, "speed_km_per_s": 6.1, "lifetime_ps": 3.7, "percent_of_heat": 1.4}, {"branch": 2, "at": "q = (1/9, −1/7, 0)", "equivalent_wavevectors": 2, "frequency_cm-1": 44, "speed_km_per_s": 3.3, "lifetime_ps": 12, "percent_of_heat": 1.1}, {"branch": 2, "at": "q = (1/9, 1/7, 0)", "equivalent_wavevectors": 2, "frequency_cm-1": 39, "speed_km_per_s": 3.8, "lifetime_ps": 6.4, "percent_of_heat": 1.1}, {"branch": 1, "at": "q = (1/9, 0, 1/5)", "equivalent_wavevectors": 2, "frequency_cm-1": 35, "speed_km_per_s": 4.1, "lifetime_ps": 5.8, "percent_of_heat": 1.1}], "heat_capacity_weighted_anharmonic_linewidth_percent_of_frequency": 3.1, "cubic_forces_at_classical_thermal_displacements_percent_of_harmonic": 13, "four_phonon_percent_of_heat_carrying_phonons_scattering": 16, "tunnelling_percent_of_conductivity": 23}, "ground_state": {"method": "r²SCAN+U", "program": "dft", "energy_above_hull_meV_per_atom": 0, "magnetic_order": "ferromagnetic", "kind_of_order_is_decided_in_this_method": false}, "notes_on_the_results": {"notes": ["The direction of the lowest principal value lies 19° from c.", "The conductivity would be 19% higher without four-phonon scattering, and unchanged in the relaxation-time approximation.", "Our own correction for the longest sound waves, which phono3py's mesh samples poorly, gives 8% of the conductivity.", "The grains' walls are taken to scatter every phonon. The conductivity in grains includes 0.48 W/(m K) of tunnelling, which was calculated again with the walls' scattering added to the modes' widths. The values by axis within one grain include tunnelling.", "Tunnelling isn't calculated again for the mean values without four-phonon scattering and with one isotope of each element, but is held at 0.48 W/(m K).", "By the fitted force constants, the lowest optical mode at Γ is 45 cm⁻¹, moving the atoms mostly along a, with 78% of its kinetic energy on Cd and 12% on O; and the lowest mode of the waves that double the cell, at q = (0, 0, 1/2), is 36 cm⁻¹, moving the atoms mostly along a, with 90% of its kinetic energy on Cd. Under 40 cm⁻¹ the fit can be off by tens of cm⁻¹, and can hide a weak instability. A mode can be low because its atoms are heavy, so these shares needn't show which atom is held most loosely.", "A separate calculation of its harmonic spectrum, by frozen waves, found no imaginary mode at its own wavevectors.", "The remaining notes are on the crystal's structure and ground state.", "The magnetic order is undecided, since the lowest states are too close to rank with confidence.", "The gap depends on the order: in r²SCAN+U and on the same k-points, another state, with opposed spins and no net moment, has a gap that is 0.17 eV wider."]}, "run_times": {"this_property": ["Drawing of randomly displaced supercells: 4 s on 4 vCPUs (Intel Xeon).", "r²SCAN+U single point, 146 runs (spin-polarised): from 20 s (63 atoms, 2×2×2 k-mesh) to 5.2 min (105 atoms, 18 k-points) on 16 vCPUs, summing to 3.4 h.", "PBEsol+U single point, 4 runs (21 atoms, spin-polarised): from 11 s (24 k-points, light settings) to 26 s (48 k-points) on 4 vCPUs (AMD EPYC), summing to 74 s.", "PBEsol+U single point (21 atoms, 168 k-points, spin-polarised): 19 s on 16 vCPUs (AMD EPYC).", "PBEsol+U search for the lowest filling of the orbitals, 2 runs (21 atoms, 12 k-points, spin-polarised, light settings): 10 to 54 s each on 4 vCPUs (AMD EPYC).", "PBEsol+U relaxation (21 atoms, 48 k-points, spin-polarised, 7 steps): 17 s on 16 vCPUs (AMD EPYC).", "PBEsol+U single point with band energies, 2 runs (21 atoms, 168 k-points, spin-polarised): 20 s (bands at 38 k-points) and 30 s (bands at 157 k-points) on 16 vCPUs (AMD EPYC).", "PBEsol+U DFPT permittivity and Born charges with their ground state (21 atoms, 96 k-points, further k-points of its own for the field's response, spin-polarised): 79 s on 16 vCPUs (AMD EPYC).", "phono3py and FourPhonon, phonon Boltzmann transport with three-phonon scattering and randomly sampled four-phonon processes, after a fit of force constants to given forces (21 atoms, 315 three-phonon q-points): 20 min on 16 vCPUs (AMD EPYC).", "Together these used 60 vCPU-hours."]}}